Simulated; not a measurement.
{"formula": "PtSn", "space_group": "P6_3/mmc", "property": "relaxed structure and ground state", "method": {"name": "revPBE+D3", "program": "dft", "in_general": "The crystal is relaxed with density functional theory in a plane-wave PAW code, using revPBE+D3, with spin. That is revPBE, a GGA functional, with the D3(BJ) correction for dispersion forces. DFT starts from a learned potential's guess (PET-MAD or PET-OMat) where that lies near the starting structure, and from the starting structure too where the guess goes far. A few collinear magnetic orders are tried wherever a moment survives, and the relaxation keeps the starting symmetry unless such an order lowers it. All this is at 0 K, for perfectly ordered crystals, without zero-point energy, spin–orbit coupling or a Hubbard U."}, "structure": {"cell": {"a": 4.107, "c": 5.45}, "sites": [["Pt", "2a", 0, 0, 0], ["Sn", "2c", "1/3", "2/3", 0.25]], "relaxed_in": "revPBE+D3", "starting_structure": "a measured one from the Crystallography Open Database", "before_relaxation": {"space_group": "P6_3/mmc", "cell": {"a": 4.108, "c": 5.45}, "sites": [["Pt", "2a", 0, 0, 0], ["Sn", "2c", "1/3", "2/3", 0.25]]}}, "values": {"volume_Å3_per_atom": 19.91, "density_g_per_cm3": 13.09, "formation_energy_eV_per_atom": -0.533, "band_gap_eV": 0.0, "magnetic_order": "none"}, "measured": ["Measured at an unlisted temperature: a = 4.108 Å and c = 5.450 Å (Durussel et al., Journal of Alloys and Compounds 215, 175, 1994; COD 1539840). The relaxed volume is 0.1% smaller."], "notes_on_the_results": {"notes": ["Relaxed PtSn: space group P6_3/mmc, 4 atoms in the primitive cell, 19.91 Å³ per atom, 13.09 g/cm³", "Neighbours: Pt has 2 Pt at 2.73 Å and 6 Sn at 2.73 Å. Sn has 6 Pt at 2.73 Å. The shortest Sn–Sn distance is 3.61 Å.", "Formation energy: −0.533 eV per atom, from fcc Pt (space group Fm-3m) and white Sn (space group I4_1/amd; revPBE+D3 puts this form 96 meV per atom lower than grey Sn).", "Magnetism: no moments. No lower state came from starting with parallel spins.", "Band gap (revPBE+D3): none, so it is a metal. The density of states at the Fermi level, averaged over about 0.1 eV, is 0.35 per eV per atom."]}, "run_times": {"this_calculation": ["revPBE+D3 single point, 4 runs (4 atoms): from 3 s (180 k-points, spin-polarised) to 4 s (567 k-points, spin-polarised, light settings) on 4 vCPUs (AMD EPYC), summing to 13 s.", "revPBE+D3 relaxation, 2 runs (4 atoms, 5 steps): 4 s (567 k-points) and 10 s (3,072 k-points) on 4 vCPUs (AMD EPYC).", "revPBE+D3 single point with band energies (4 atoms, 700 k-points, bands at 218 k-points): 5 s on 4 vCPUs (AMD EPYC).", "s-dftd3, D3 dispersion energies at several volumes (4 atoms): 1 s on 4 vCPUs (AMD EPYC).", "Together these used 2.2 vCPU-minutes."]}}